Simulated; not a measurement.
{"subject": "A step of wet etching: the Sn–O bond of Sn(OH)₃–OIn(OH)₂(H₂O), attacked in water by HF, with 3 further water molecules", "context": "The cluster is a free molecule that stands for one site of an oxide of In, Ga, Zn or Sn, such as IGZO or ITO, with no lattice to hold it. A metal starts with at most four neighbours here, fewer than it has in many solids, and so may react far more easily than its film. Its levels include its uptake of water, which is taken to be fast, so they aren't like for like with a nonmetal's. It can take up only the case's own few waters, which it shares with any second metal, so it may still have too few. The etchant is met in dilute HF. Clusters and etchants are crossed systematically, so this needn't be a workable etch, and one step's rate isn't a film's etch rate.", "cluster_smiles": "[OH][In]([OH])(<-[OH2])[O:2][Sn:1]([OH])([OH])[OH]", "etchant_smiles": "[FH:3]", "numbered_atoms": "1 is the centre, 2 leaves it, and 3 or an atom like it attacks. Protons on N, O, S and halogens are free to move, so the names are of the starting forms.", "total_charge": 0, "method": {"search": "A learned potential (OrbMol-v2), with a correction for the solvent that we fitted to DFT, searched at random for the complexes, intermediates and saddles, with protons passing directly or by way of the other molecules. It kept only paths on which the named etchant breaks the named bond, though a water may bind the centre too, and which leave the cluster's other bonds whole. So an attack by another of the molecules, on another bond or on a capping group may be faster. It also left out structures with a further bridge to a metal, which can be much lower. Most of that search ran on a quicker network that we taught to copy the potential, which then refined the lowest. A second search tried more of the waters on each metal, and other ways of sharing them and their protons, at the minima and saddles of the likelier paths, and a third did so again at those that then seemed to decide the barrier. DFT converged those that seemed clearly lower, and ωB97M-V chose among them. B3LYP-D4 binds each of a metal's ligands about 10 kJ/mol more weakly than ωB97M-V. That, and its liking for H₃O⁺, were then allowed for in choosing those forms, the paths and the side wells. All structures are closed shells, so no path by way of radicals, or of the solid's own electrons and holes, was searched.", "structures_and_vibrations": "B3LYP-D4 in PySCF, in a C-PCM continuum of water with SMD's radii (but at least 2 Å for metals), then converged the lowest candidates, followed each saddle downhill to both its ends by relaxations in short steps, and gave the vibrations, by differences of its forces. Its basis is def2-SVP on H to F, and def2-TZVP on heavier atoms without the main groups' f functions, with diffuse functions on N, chalcogens and halogens. Every structure, vibration and energy here is from DFT or beyond. ", "energies": "Final energies are single points by PySCF, in the def2-TZVPD basis with density fitting, in SMD's continuum of water at 25 °C, with SMD18's radii for Br and I and at least 2 Å for each metal. Elements past Kr have def2's scalar-relativistic core potentials, and there is no other relativity, no spin–orbit coupling and no counterpoise correction. The second continuum is C-PCM, with 1.2 times the van der Waals radii (1.32 Å for H, and at least 2.4 Å for metals) and no surface tensions. The values in a vacuum are on the same structures. There most ions with two or more negative charges don't bind their last electrons, which only the basis holds in. CCSD(T) is a composite estimate of its basis limit in a vacuum, with ωB97M-V's solvation energy added: Hartree–Fock in quadruple zeta, MP2's correlation extrapolated from triple and quadruple zeta (both by PySCF), and Psi4's DLPNO-CCSD(T) less its local MP2 in triple zeta, with its normal cut-offs, but for a tight one on pairs and looser ones on triples. The bases are jun-cc-pV(n+d)Z for H, B to F and Al to Cl, cc-pwCVnZ for the d block, and aug-cc-pwCVnZ less its highest diffuse shell for the heavier p block, with core potentials from Cu on. The d block's outer cores and the heavier p block's d shells are correlated, and other cores are frozen. On 14 small reactions of ours, the local approximation was 0.014 eV (0.6% of their mean size) from canonical CCSD(T) on average, and at most 0.04 eV (3%), and bound every complex a little too weakly.", "charges_and_bond_orders": "Charges, Wiberg's bond orders (both in intrinsic atomic orbitals) and frontier levels are ωB97M-V's in SMD. Atoms are numbered by their lines in that point's own structure, and angles are in degrees.", "free_energies": "A free energy adds to each method's energy the zero-point and thermal terms of a rigid rotor and harmonic oscillator, with Grimme's free-rotor entropy for soft modes, at 1 mol/L. Each state is the lowest arrangement that was found for it, with no symmetry number or entropy of conformers, so values are for one bond. Changes of conformer and of hydrogen bonds, the moves of protons away from an intermediate's centre or within the reactants' and products' complexes, and a metal's uptake of water are all taken to be fast.", "barriers_and_rates": "The barrier is the largest rise in free energy along the path, from the separate reactants, their complex, or any intermediate that is reached before that rise's top. B3LYP-D4, with estimated thermal terms, judges which minima off the path are so reached. But where such a minimum seemed deep enough to raise the barrier, and its way in lay within about 30 kJ/mol of that top, ωB97M-V at 25 °C settles it for all methods. Every method's barrier is along the path that is lowest by ωB97M-V, which needn't be its own lowest. Rates are Eyring's, with no tunnelling or recrossing. The continuum is that of pure water at 25 °C at every temperature, which is a rough stand-in for a hot or concentrated bath, and its own entropy is counted in the energy. Bringing molecules together costs a gas's entropy here, so a barrier from the separate reactants probably grows too fast with temperature, by roughly 15 kJ/mol in 100 K, and these rates give no reliable activation energy."}, "known_errors": "These calculations missed their check against measurements, in every method. On 31 measured rates of molecules in water, ωB97M-V's barriers are 13 kJ/mol (17%) off on average, which is over a hundredfold in rate. It orders 49 of 53 clearly different pairs of molecules' rates rightly, but its differences are about as far off as the measured ones are large. Against 19 etch rates of Si, Ge and their compounds, each taken as one site's barrier, it's 27 kJ/mol (30%) off, and orders only 16 of 21 clear pairs rightly, so it doesn't predict selectivities. Its 22 activation energies are 30 kJ/mol (51%) too low on average. No molecule tested an oxidation, fluoride's attack on Si, or any bond of Si or Ge but Si–O, and nothing tested HfO₂, ZrO₂, a low-k film or any III–V compound but AlN. For metals, ωB97M-V's barriers are 15 kJ/mol (29%) too low on average for eight exchanges on dissolved Al and Ga. Against nine etch rates of metals' oxides they are 44 (54%) too low, and order only 8 of 14 clear pairs rightly. In our own tests, three new searches in place of the one, with an earlier and less thorough way of following them up, moved 102 barriers by 4 kJ/mol (6%) on average, 13 of them by over 10, and by at most 26. Converging and vibrating the structures again in a triple-zeta basis on every atom moved 21 smaller cases' barriers by 1.2 kJ/mol (1.4%) on average, and by at most 4. The forces leave out the grid's response. Adding it, on a finer grid, moved 34 structures' free energies by 0.3 kJ/mol on average (0.4% of a typical barrier), and by at most 3.", "separate_reactants": {"about": "The zero of every level is the cluster alone at 1 mol/L, and the etchant together with its waters at 1 mol/L, each in the continuum. Its metal has taken up no more water there, so the other levels include any that it then binds.", "cluster": {"centre": "Sn6", "centre's_charge": 2.01, "centre's_neighbours": [{"atoms": "Sn6–O5", "group": "O(In), which leaves", "length_ang": 1.942, "bond_order": 0.81, "charge": -1.06, "hydrogen_bonds_accepted": 0}, {"atoms": "Sn6–O7", "group": "OH", "length_ang": 1.983, "bond_order": 0.7, "charge": -0.92, "hydrogen_bonds_accepted": 0, "angle_from_the_leaving_atom": 117}, {"atoms": "Sn6–O8", "group": "OH", "length_ang": 1.983, "bond_order": 0.7, "charge": -0.92, "hydrogen_bonds_accepted": 0, "angle_from_the_leaving_atom": 115}, {"atoms": "Sn6–O9", "group": "OH", "length_ang": 2.014, "bond_order": 0.6, "charge": -0.88, "hydrogen_bonds_accepted": 1, "angle_from_the_leaving_atom": 105}], "highest_filled_eV": -10.721, "lowest_empty_eV": -0.364}, "etchant_with_its_waters": {"molecules": "HF + 3 H₂O", "highest_filled_eV": -11.694}}, "mechanism": "binding first: the metal takes a new group, beside its waters or in place of one, and the bond breaks afterwards", "lowest_path_found": [{"point": "the reactants' complex", "molecules": "InSnH₁₄O₁₀⁺ + F⁻", "free_energy_at_25_C_kJ_per_mol": {"ωB97M-V": -98.3, "PBE0-D3(BJ)": -85.3, "r²SCAN-D4": -109.9, "LC-ωPBE-D3(BJ)": -96.6, "ωB97M-V in C-PCM": -102.8}, "energy_without_thermal_terms_by_ωB97M-V_kJ_per_mol": -174.0, "centre": "Sn6", "centre's_charge": 1.96, "centre's_neighbours": [{"atoms": "Sn6–O5", "group": "OH(In), which leaves", "length_ang": 2.144, "bond_order": 0.39, "charge": -0.87, "hydrogen_bonds_accepted": 0}, {"atoms": "Sn6–O7", "group": "OH₂", "length_ang": 2.218, "bond_order": 0.33, "charge": -0.75, "hydrogen_bonds_accepted": 0, "angle_from_the_leaving_atom": 84}, {"atoms": "Sn6–O8", "group": "OH", "length_ang": 2.065, "bond_order": 0.51, "charge": -0.9, "hydrogen_bonds_accepted": 1, "angle_from_the_leaving_atom": 84}, {"atoms": "Sn6–O9", "group": "OH", "length_ang": 2.039, "bond_order": 0.59, "charge": -0.97, "hydrogen_bonds_accepted": 0, "angle_from_the_leaving_atom": 174}, {"atoms": "Sn6–O11", "group": "OH", "length_ang": 2.035, "bond_order": 0.59, "charge": -0.97, "hydrogen_bonds_accepted": 0, "angle_from_the_leaving_atom": 84}, {"atoms": "Sn6–O12", "group": "OH", "length_ang": 2.08, "bond_order": 0.49, "charge": -0.87, "hydrogen_bonds_accepted": 1, "angle_from_the_leaving_atom": 91}]}, {"point": "saddle 1", "what": "Between the two ends of its descents, Sn6–F10 forms.", "unstable_mode_per_cm": "68i", "that_mode_mostly_changes": ["Sn6–F10"], "free_energy_at_25_C_kJ_per_mol": {"ωB97M-V": -70.6, "PBE0-D3(BJ)": -47.5, "r²SCAN-D4": -77.9, "LC-ωPBE-D3(BJ)": -60.3, "ωB97M-V in C-PCM": -78.3}, "energy_without_thermal_terms_by_ωB97M-V_kJ_per_mol": -152.7, "centre": "Sn6", "centre's_charge": 1.96, "centre's_neighbours": [{"atoms": "Sn6–O5", "group": "OH(In), which leaves", "length_ang": 2.117, "bond_order": 0.43, "charge": -0.87, "hydrogen_bonds_accepted": 0}, {"atoms": "Sn6–O7", "group": "OH", "length_ang": 2.005, "bond_order": 0.64, "charge": -0.95, "hydrogen_bonds_accepted": 0, "angle_from_the_leaving_atom": 101}, {"atoms": "Sn6–O8", "group": "OH", "length_ang": 2.062, "bond_order": 0.53, "charge": -0.88, "hydrogen_bonds_accepted": 2, "angle_from_the_leaving_atom": 81}, {"atoms": "Sn6–O9", "group": "OH", "length_ang": 2.024, "bond_order": 0.62, "charge": -0.96, "hydrogen_bonds_accepted": 0, "angle_from_the_leaving_atom": 88}, {"atoms": "Sn6–F10", "group": "F", "length_ang": 3.038, "bond_order": 0.06, "charge": -0.7, "hydrogen_bonds_accepted": 3, "angle_from_the_leaving_atom": 74}, {"atoms": "Sn6–O12", "group": "OH", "length_ang": 2.031, "bond_order": 0.61, "charge": -0.96, "hydrogen_bonds_accepted": 0, "angle_from_the_leaving_atom": 150}]}, {"point": "intermediate 1", "what": "an intermediate with the bond whole, and a new group other than water on the metal", "molecules": "InSnH₁₄O₁₀F", "free_energy_at_25_C_kJ_per_mol": {"ωB97M-V": -135.4, "PBE0-D3(BJ)": -108.8, "r²SCAN-D4": -140.6, "LC-ωPBE-D3(BJ)": -127.4, "ωB97M-V in C-PCM": -143.6}, "energy_without_thermal_terms_by_ωB97M-V_kJ_per_mol": -199.5, "centre": "Sn6", "centre's_charge": 1.97, "centre's_neighbours": [{"atoms": "Sn6–O5", "group": "OH(In), which leaves", "length_ang": 2.148, "bond_order": 0.39, "charge": -0.88, "hydrogen_bonds_accepted": 0}, {"atoms": "Sn6–O7", "group": "OH", "length_ang": 2.078, "bond_order": 0.49, "charge": -0.89, "hydrogen_bonds_accepted": 1, "angle_from_the_leaving_atom": 86}, {"atoms": "Sn6–O8", "group": "OH", "length_ang": 2.081, "bond_order": 0.48, "charge": -0.9, "hydrogen_bonds_accepted": 1, "angle_from_the_leaving_atom": 86}, {"atoms": "Sn6–O9", "group": "OH", "length_ang": 2.054, "bond_order": 0.56, "charge": -0.99, "hydrogen_bonds_accepted": 0, "angle_from_the_leaving_atom": 176}, {"atoms": "Sn6–F10", "group": "F", "length_ang": 2.05, "bond_order": 0.42, "charge": -0.71, "hydrogen_bonds_accepted": 0, "angle_from_the_leaving_atom": 87}, {"atoms": "Sn6–O12", "group": "OH", "length_ang": 2.052, "bond_order": 0.56, "charge": -0.98, "hydrogen_bonds_accepted": 0, "angle_from_the_leaving_atom": 88}], "imaginary_modes_counted_as_real_per_cm": ["25i"]}, {"point": "saddle 2", "what": "Between the two ends of its descents, Sn6–O5 breaks.", "unstable_mode_per_cm": "89i", "that_mode_mostly_changes": ["O5–Sn6"], "free_energy_at_25_C_kJ_per_mol": {"ωB97M-V": -81.8, "PBE0-D3(BJ)": -61.1, "r²SCAN-D4": -87.5, "LC-ωPBE-D3(BJ)": -74.0, "ωB97M-V in C-PCM": -98.9}, "energy_without_thermal_terms_by_ωB97M-V_kJ_per_mol": -146.7, "centre": "Sn6", "centre's_charge": 1.99, "centre's_neighbours": [{"atoms": "Sn6–O5", "group": "OH(In), which leaves", "length_ang": 3.168, "bond_order": 0.05, "charge": -0.94, "hydrogen_bonds_accepted": 1}, {"atoms": "Sn6–O7", "group": "OH", "length_ang": 2.033, "bond_order": 0.57, "charge": -0.88, "hydrogen_bonds_accepted": 1, "angle_from_the_leaving_atom": 78}, {"atoms": "Sn6–O8", "group": "OH", "length_ang": 2.072, "bond_order": 0.5, "charge": -0.9, "hydrogen_bonds_accepted": 1, "angle_from_the_leaving_atom": 89}, {"atoms": "Sn6–O9", "group": "OH", "length_ang": 2.006, "bond_order": 0.65, "charge": -0.95, "hydrogen_bonds_accepted": 0, "angle_from_the_leaving_atom": 168}, {"atoms": "Sn6–F10", "group": "F", "length_ang": 2.041, "bond_order": 0.43, "charge": -0.7, "hydrogen_bonds_accepted": 0, "angle_from_the_leaving_atom": 87}, {"atoms": "Sn6–O12", "group": "OH", "length_ang": 1.998, "bond_order": 0.66, "charge": -0.97, "hydrogen_bonds_accepted": 0, "angle_from_the_leaving_atom": 57}]}, {"point": "the products' complex", "molecules": "SnH₆O₅F⁻ + InH₈O₅⁺", "free_energy_at_25_C_kJ_per_mol": {"ωB97M-V": -97.0, "PBE0-D3(BJ)": -81.5, "r²SCAN-D4": -105.8, "LC-ωPBE-D3(BJ)": -95.0, "ωB97M-V in C-PCM": -104.7}, "energy_without_thermal_terms_by_ωB97M-V_kJ_per_mol": -161.3, "centre": "Sn6", "centre's_charge": 1.98, "centre's_neighbours": [{"atoms": "Sn6–O5", "group": "OH₂(In), which leaves", "length_ang": 4.118, "bond_order": 0, "charge": -0.76, "hydrogen_bonds_accepted": 0}, {"atoms": "Sn6–O7", "group": "OH", "length_ang": 2.058, "bond_order": 0.51, "charge": -0.89, "hydrogen_bonds_accepted": 1}, {"atoms": "Sn6–O9", "group": "OH", "length_ang": 2.08, "bond_order": 0.48, "charge": -0.89, "hydrogen_bonds_accepted": 1}, {"atoms": "Sn6–F10", "group": "F", "length_ang": 2.034, "bond_order": 0.43, "charge": -0.7, "hydrogen_bonds_accepted": 0}, {"atoms": "Sn6–O11", "group": "OH", "length_ang": 2.042, "bond_order": 0.57, "charge": -0.98, "hydrogen_bonds_accepted": 0}, {"atoms": "Sn6–O12", "group": "OH₂", "length_ang": 2.217, "bond_order": 0.32, "charge": -0.74, "hydrogen_bonds_accepted": 0}, {"atoms": "Sn6–O13", "group": "OH", "length_ang": 2.045, "bond_order": 0.57, "charge": -0.98, "hydrogen_bonds_accepted": 0}]}], "barrier": {"at_25_C_kJ_per_mol": {"ωB97M-V": 53.6, "PBE0-D3(BJ)": 47.7, "r²SCAN-D4": 53.1, "LC-ωPBE-D3(BJ)": 53.4, "ωB97M-V in C-PCM": 44.7}, "range_over_the_methods_kJ_per_mol": 8.9, "that_range_as_percent_of_ωB97M-V's_barrier": 17, "by_ωB97M-V_it_runs": "from intermediate 1 to saddle 2", "its_parts_by_ωB97M-V_kJ_per_mol": {"energy_in_a_vacuum": 43.3, "the_continuum": 9.4, "zero_point_energy": -0.2, "thermal_enthalpy": -1.4, "minus_T_times_entropy": 2.5}, "the_same_rise_by_the_structures'_B3LYP-D4_kJ_per_mol": 50.0}, "rates": [{"celsius": 25, "barrier_by_ωB97M-V_kJ_per_mol": 53.6, "log10_of_the_rate_per_second_with_1_mol_per_L_of_etchant": {"ωB97M-V": 3.4, "PBE0-D3(BJ)": 4.4, "r²SCAN-D4": 3.5, "LC-ωPBE-D3(BJ)": 3.4, "ωB97M-V in C-PCM": 5.0}}, {"celsius": 80, "barrier_by_ωB97M-V_kJ_per_mol": 54.3, "log10_of_the_rate_per_second_with_1_mol_per_L_of_etchant": {"ωB97M-V": 4.8, "PBE0-D3(BJ)": 5.7, "r²SCAN-D4": 4.9, "LC-ωPBE-D3(BJ)": 4.9, "ωB97M-V in C-PCM": 6.2}}], "net_reaction": {"about": "That bond's reaction with the neutral reagent, between separate molecules in the continuum with no explicit water, each at 1 mol/L but for water, which is pure. Against eight measured equilibria, ωB97M-V's net reactions are 28 kJ/mol (109%) too favourable for the four in which HF replaces a borate's OH, and 6 (47%) off on average for the rest. Against the NBS tables (Wagman et al., J. Phys. Chem. Ref. Data 11, Suppl. 2, 1982), ωB97M-V in SMD hydrates a lone HF 14 kJ/mol (43%) too weakly, and a water 4 kJ/mol (16%) too strongly, which by itself makes the side with HF too high.", "smiles": "F + [OH][In]([OH])(<-[OH2])[O][Sn]([OH])([OH])[OH] >> [OH][In]([OH])([OH])<-[OH2] + [OH][Sn]([OH])([OH])[F]", "free_energy_at_25_C_kJ_per_mol": {"ωB97M-V": -26.0, "PBE0-D3(BJ)": -22.1, "r²SCAN-D4": -24.6, "LC-ωPBE-D3(BJ)": -26.1, "CCSD(T)": -18.6, "ωB97M-V in C-PCM": -17.2}, "energy_without_thermal_terms_by_ωB97M-V_kJ_per_mol": -1.2}, "other_saddles_or_held_points": {"about": "These are the structures' own B3LYP-D4 energies, with no thermal terms, above the reactants' complex. None is on the paths above.", "list": [{"between": ["intermediate 1", "an intermediate with the bond whole, and a new group other than water on the metal"], "is_a_saddle": true, "energy_kJ_per_mol": 39.5, "changing_bonds_ang": ["O–Sn 2.35", "O–H 1.18", "O–H 1.24"]}, {"between": ["the products' complex", "an intermediate with the bond whole, and a new group other than water on the metal"], "is_a_saddle": true, "energy_kJ_per_mol": 44.4, "changing_bonds_ang": ["O–Sn 2.75"]}]}, "starts_in_the_search": 12627, "series": ["Sn(OH)₃ bound to a metal through O, in which what changes is the group that leaves", "Sn(OH)₃–OIn(OH)₂(H₂O) with each etchant"], "structures_ang": {"the separate cluster": ["O 2.135 0.627 2.503", "In 0.316 -0.018 1.835", "O -1.032 -0.760 3.182", "O 0.867 -1.789 0.595", "O -0.501 1.229 0.406", "Sn -0.664 0.874 -1.496", "O 0.386 2.025 -2.724", "O -2.467 1.193 -2.258", "O -0.155 -1.062 -1.714", "H 2.230 0.404 3.443", "H -1.922 -0.691 2.802", "H 0.567 -1.637 -0.353", "H 1.827 -1.939 0.563", "H 1.318 2.087 -2.452", "H -3.153 0.721 -1.757", "H 0.247 -1.264 -2.576"], "the reactants' complex": ["O 2.305 -0.605 0.572", "In 0.879 -1.853 -0.483", "O 0.326 -2.611 1.527", "O 1.464 -0.698 -2.315", "O -0.834 -0.602 -0.435", "Sn -0.849 1.530 -0.211", "O -1.718 1.097 1.783", "O 0.193 1.512 -1.994", "O -1.054 3.543 0.041", "F -0.882 -0.928 2.864", "O -2.721 1.404 -0.998", "O 0.950 1.485 0.834", "O 1.206 -3.725 -1.204", "H 3.102 -0.410 0.052", "H -0.215 -3.416 1.497", "H -2.687 1.041 1.756", "H 0.991 0.212 -2.265", "H -1.371 0.221 2.243", "H 1.173 -1.119 -3.140", "H -0.255 3.915 0.445", "H -1.535 -1.007 0.101", "H 0.828 1.710 1.769", "H -3.128 2.284 -1.023", "H 1.804 0.305 0.717", "H -0.197 -1.916 2.090", "H 1.476 -3.669 -2.134", "H 0.750 2.301 -2.087"], "saddle 1": ["O -0.216 0.769 3.593", "In -0.046 0.012 1.692", "O -2.246 -0.070 1.155", "O 0.023 -2.046 2.649", "O 0.066 -1.114 -0.165", "Sn -0.074 -0.393 -2.151", "O -0.940 -1.953 -3.065", "O -1.660 0.626 -1.314", "O 1.840 -0.994 -2.419", "F 2.081 1.256 -0.784", "O 2.189 0.065 1.422", "O 0.043 1.129 -3.491", "O -0.009 1.954 0.507", "H -0.232 1.737 3.549", "H -2.259 0.194 0.187", "H -0.386 -2.752 2.120", "H -0.402 -2.086 3.522", "H -1.907 -1.907 -2.999", "H -2.159 1.128 -1.977", "H 2.353 -0.326 -1.924", "H 0.819 -1.726 -0.125", "H 2.640 0.614 2.084", "H 2.302 0.537 0.523", "H 0.852 1.038 -4.020", "H -2.780 0.588 1.629", "H 0.835 1.873 -0.040", "H -0.727 1.848 -0.158"], "intermediate 1": ["O -3.238 -1.275 -1.342", "In -1.369 -0.545 -0.876", "O -1.640 1.268 -2.266", "O -0.731 -2.195 0.476", "O 0.645 0.132 -0.722", "Sn 1.888 0.595 0.968", "O 1.141 -1.142 1.830", "O 0.258 1.669 1.689", "O 3.039 0.907 2.640", "F 3.351 -0.520 0.064", "O -0.606 -1.688 -2.711", "O 2.530 2.256 -0.052", "O -1.944 0.751 0.844", "H -3.899 -0.842 -0.781", "H -2.569 1.539 -2.359", "H 0.030 -1.831 1.075", "H -1.439 -2.498 1.068", "H 1.856 -1.773 2.004", "H 0.314 1.785 2.650", "H 3.588 1.696 2.514", "H 0.909 0.674 -1.481", "H -1.133 -2.475 -2.932", "H 0.308 -2.004 -2.612", "H 3.349 2.050 -0.528", "H -1.164 2.063 -1.971", "H -1.077 1.139 1.261", "H -2.397 0.262 1.549"], "saddle 2": ["O -3.156 -0.997 -0.998", "In -1.186 -0.379 -1.004", "O -1.756 1.179 -2.643", "O -0.543 -1.964 0.472", "O 0.770 0.235 -1.280", "Sn 2.217 0.660 1.506", "O 1.706 -1.305 1.598", "O 0.373 1.094 2.347", "O 3.327 1.259 3.066", "F 3.928 0.020 0.597", "O -0.886 -1.928 -2.710", "O 1.998 2.129 0.168", "O -1.460 1.219 0.547", "H -3.582 -0.710 -0.177", "H -2.647 1.551 -2.534", "H 0.320 -1.722 0.944", "H -1.198 -2.148 1.164", "H 2.422 -1.852 1.234", "H 0.131 0.436 3.018", "H 2.761 1.635 3.759", "H 1.331 -0.499 -1.571", "H -0.433 -1.567 -3.490", "H -1.720 -2.300 -3.043", "H 1.538 1.656 -0.568", "H -1.156 1.943 -2.674", "H -2.332 1.190 0.973", "H -0.766 1.168 1.297"], "the products' complex": ["O 0.416 1.922 -3.818", "In 0.236 1.404 -1.854", "O 1.180 2.007 -0.115", "O 1.383 -0.503 -1.910", "O -1.526 0.256 -1.346", "Sn 0.258 -1.511 1.918", "O 1.689 -1.411 0.442", "O -1.093 3.274 -1.613", "O -1.235 -1.435 0.472", "F 1.753 -1.251 3.273", "O -1.058 -1.321 3.467", "O 0.205 0.704 1.844", "O 0.375 -3.552 1.937", "H 0.942 1.251 -4.279", "H 2.126 1.796 -0.156", "H 1.502 -0.892 -0.961", "H 0.972 -1.196 -2.451", "H 2.568 -1.215 0.802", "H -1.851 3.309 -2.220", "H -1.460 -2.323 0.154", "H -0.206 -3.909 2.626", "H -1.961 -1.440 3.135", "H -0.671 1.082 2.021", "H -1.467 3.385 -0.723", "H -1.394 -0.451 -0.578", "H -2.289 0.805 -1.102", "H 0.604 1.214 1.037"]}, "run_times": ["search by a learned potential (OrbMol-v2) plus a model of solvation (27 atoms): 1,157 s on 32 vCPUs (AMD EPYC).", "convergence of saddles, with the descents to their ends, by B3LYP-D4 in C-PCM water, in PySCF, 8 runs (27 atoms): 457 to 1,081 s each on 16 vCPUs (AMD EPYC, Intel Xeon).", "relaxation of the lowest candidates by B3LYP-D4 in C-PCM water, in PySCF, 6 runs (27 atoms): 325 to 550 s each on 16 vCPUs (AMD EPYC).", "search by a learned potential (OrbMol-v2) plus a model of solvation, 5 runs (11 to 27 atoms): 125 to 1,507 s each on 16 vCPUs (AMD EPYC, Intel Xeon).", "vibrations by B3LYP-D4 in C-PCM water, in PySCF, 8 runs (27 atoms): 537 to 960 s each on 32 vCPUs (AMD EPYC, Intel Xeon).", "def2-TZVPD single points in PySCF, in four functionals in SMD water, and in ωB97M-V also in C-PCM and a vacuum, 12 runs (27 atoms): 595 to 1,448 s each on 8 vCPUs (AMD EPYC, Intel Xeon).", "relaxation of the lowest candidates by B3LYP-D4 in C-PCM water, in PySCF (16 atoms): 409 s on 8 vCPUs (Intel Xeon).", "vibrations by B3LYP-D4 in C-PCM water, in PySCF (16 atoms): 333 s on 16 vCPUs (AMD EPYC).", "relaxation of the lowest candidates by B3LYP-D4 in C-PCM water, in PySCF, 8 runs (2 to 11 atoms): 12 to 154 s each on 4 vCPUs (AMD EPYC, Intel Xeon).", "vibrations by B3LYP-D4 in C-PCM water, in PySCF, 5 runs (2 to 11 atoms): 7 to 196 s each on 4 vCPUs (AMD EPYC, Intel Xeon).", "def2-TZVPD single points in PySCF, in four functionals in SMD water, and in ωB97M-V also in C-PCM and a vacuum, 6 runs (2 to 16 atoms): 11 to 436 s each on 4 vCPUs (AMD EPYC, Intel Xeon).", "search by a learned potential (OrbMol-v2) plus a model of solvation, 3 runs (2 to 10 atoms): 11 to 213 s each on 4 vCPUs (AMD EPYC)."]}